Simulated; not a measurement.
{"formula": "KBF4", "space_group": "Pnma", "property": "band gap under pressure", "method": {"name": "r²SCAN, from cells of slightly less and more volume with the shape and atoms relaxed, at 0 K", "program": "our DFT code", "known_error": "In our tests of r²SCAN on nine mostly stiff crystals without moments, the gap's dE/d ln V was on average 1.0 eV from the measured one and its dE/dP 7 meV per GPa, though a soft crystal's error per GPa can be many times that."}, "notes": ["The remaining notes are on the crystal's structure and ground state.", "The gap of a halide in r²SCAN is typically 25 to 35% too narrow, by our tests."], "caution": "The crystal's structure or ground state is in some doubt; see the notes after the results.", "values": {"gap_slope_with_pressure_meV_per_GPa": 219, "gap_slope_with_log_volume_eV": -5.19, "least_direct_gap_slope_with_log_volume_eV": -5.21, "hydrostatic_bulk_modulus_GPa": 23.7}, "structure": {"cell": {"a": 8.577, "b": 5.389, "c": 6.964}, "sites": [["K", "4c", 0.1829, 0.25, 0.1594], ["B", "4c", 0.066, 0.25, 0.6886], ["F", "4c", 0.1878, 0.25, 0.5551], ["F", "4c", 0.4217, 0.25, 0.9029], ["F", "8d", 0.0789, 0.0381, 0.806]], "relaxed_in": "r²SCAN", "starting_structure": "a measured one from the Crystallography Open Database"}, "ground_state": {"method": "r²SCAN", "program": "our DFT code", "energy_above_hull_meV_per_atom": 0, "band_gap_eV": 9.23, "magnetic_order": "none"}, "notes_on_the_results": {"notes": ["With 2% less and more volume (steps of 0.02 in ln V), and the shape and atoms relaxed, the pressure changes by +0.50 and −0.45 GPa, which is a bulk modulus of 23.7 GPa. Each 1% of volume changes a by 0.29%, b by 0.38% and c by 0.33%.", "The r²SCAN gap changes by +105 meV when squeezed and by −103 meV when stretched, so dE/d ln V is −5.19 eV and dE/dP is 218.7 meV per GPa.", "The least direct gap changes by +103 meV when squeezed and by −105 meV when stretched, so its dE/d ln V is −5.21 eV and its dE/dP is 219.6 meV per GPa.", "The remaining notes are on the crystal's structure and ground state.", "Only estimates put some other structures of this formula higher, so one may still be lower. They rest partly on a stored DFT result in ABINIT's r²SCAN, shifted by a fit to the scale of our DFT code's r²SCAN, and partly on a structure that a learned potential relaxed, and DFT didn't."]}, "run_times": {"this_property": ["Our DFT code, r²SCAN relaxation in a fixed cell, 8 runs (24 atoms, 120 k-points): from 10 s (1 step) to 26 s (5 steps) on 16 vCPUs (AMD EPYC), summing to 2.2 min.", "Our DFT code, r²SCAN single point with band energies, 3 runs (24 atoms, 36 k-points): from 10 s to 12 s (both of those: bands at 49 k-points) on 16 vCPUs (AMD EPYC), summing to 33 s.", "Together these used 45 vCPU-minutes."]}}